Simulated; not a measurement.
{"formula": "AgAlSi3O8", "space_group": "P-1", "property": "lattice thermal conductivity", "of": {"temperature_K": 600}, "method": {"name": "the phonons' Boltzmann equation with three-phonon, four-phonon and isotope scattering, and wave-like tunnelling between branches, on forces from r²SCAN", "program": "The DFT code, phono3py 4.13 and FourPhonon 1.3, with our own scripts for the force constants", "known_error": "In our tests near 300 K, some in PBEsol, crystals that were too anharmonic for this method or had imaginary modes came out at 0.3 to 4 times the measured value."}, "notes": ["The crystal is taken as perfectly ordered, and any mixing of its elements on one kind of site, as in a solid solution, would usually lower the conductivity, and greatly if their masses differ widely.", "An element's sites are numbered in the order in which the structure lists them.", "Wavevectors q are in the reciprocal axes of the conventional cell.", "The remaining notes are on the crystal's structure and ground state.", "r²SCAN puts Cu's and Ag's filled d levels too high, so such a compound's gap is typically 0.8 to 1.5 eV too narrow, and can close."], "caution": "Some of these results are doubtful; see the notes after them.", "values": {"conductivity_W_per_m_K": null}, "structure": {"cell": {"a": 7.18, "b": 7.504, "c": 7.762, "alpha": 114.36, "beta": 108.44, "gamma": 99.65}, "sites": [["Ag", "2i", 0.1583, 0.2852, 0.2653], ["Al", "2i", 0.2044, 0.8412, 0.1758], ["Si", "2i", 0.24, 0.1877, 0.8182], ["Si", "2i", 0.3094, 0.5874, 0.8043], ["Si", "2i", 0.3629, 0.8064, 0.5649], ["O", "2i", 0.0379, 0.1293, 0.8571], ["O", "2i", 0.1804, 0.703, 0.9202], ["O", "2i", 0.2264, 0.339, 0.7166], ["O", "2i", 0.262, 0.9798, 0.6606], ["O", "2i", 0.2812, 0.7174, 0.3182], ["O", "2i", 0.2783, 0.6095, 0.5969], ["O", "2i", 0.3855, 0.0952, 0.3071], ["O", "2i", 0.4433, 0.3113, 0.0425]], "relaxed_in": "r²SCAN", "starting_structure": "a calculated one from the Materials Project"}, "ground_state": {"method": "r²SCAN", "program": "dft", "energy_above_hull_meV_per_atom": 16, "magnetic_order": "none"}, "notes_on_the_results": {"notes": ["The conductivity isn't settled, since the calculation gives its phonons a mean width of 12.8% of their frequencies, which is too wide for the method, whose limit is 8%. That width may be the method's error, since the crystal has stiff bonds, with phonons up to 1212 cm⁻¹, and where such bonds swing, as in a molecular ion, this method can overstate four-phonon scattering. Without four-phonon scattering, whose calculated rates are unsure once they are so high, the mean width would be 5.7%. The fitted force constants give no imaginary phonon.", "The solution itself came to 1.37 W/(m K), as a mean over directions. That and the figures below may be far off, and count as no values. In our tests, crystals that were too anharmonic mostly came out at 0.4 to 0.9 times their measured conductivities, but CuI at 4 times. The force constants were fitted to the forces in 142 randomly displaced supercells, with Born charges found by perturbation theory with r²SCAN.", "By direction, the solution came to 1.53 W/(m K) along a, 1.40 along b and 1.33 along c, and its principal values are 1.17, 1.40 and 1.55. The lowest lies 11° from the normal to a and b.", "The heat capacity is 2.72 MJ/(m³ K). In displacements as large as classical thermal motion's, the cubic forces are 19% of the harmonic ones. The strongest bonds set that figure, which says little of a loosely held atom. Over all the modes, most of which carry little heat, the phonons' widths are on average 12.8% of their frequencies, and would be 5.7% without four-phonon scattering. Four-phonon collisions make 33% of the scattering of those that carry the heat.", "Half of the heat is carried by phonons below 269 cm⁻¹, and nine tenths below 649, in a spectrum that reaches 1212 and whose widest gap runs from 810 to 974. Half is carried by free paths of over 0.53 nm, in modes that hold 11% of the heat capacity. Half is carried by phonons that are faster than 1.9 km/s, and half by those that live longer than 0.29 ps. These medians follow whichever modes still carry the heat, so more scattering can raise them.", "By frequency, in steps of 100 cm⁻¹ from zero, the shares of the heat are 24, 17, 12, 12, 10, 13, 6 and 4%, with 3% above 800. By branch, counted from the lowest at each wavevector, the first 6 carry 4, 3, 6, 4, 2 and 1%, and the other 72 together 79%.", "These are the 8 modes with the largest shares of the heat on this mesh of 245 wavevectors, each with its number of equivalent wavevectors, its frequency, speed and lifetime, and their joint share: branch 3 at q = (1/7, 0, −1/5), ×2, 38 cm⁻¹, 3.7 km/s, 2.7 ps, 1.7%; branch 1 at q = (0, 1/7, −1/5), ×2, 23 cm⁻¹, 2.6 km/s, 4.0 ps, 1.3%; branch 4 at q = (1/7, 1/7, 0), ×2, 42 cm⁻¹, 4.0 km/s, 2.0 ps, 1.0%; branch 2 at q = (0, 1/7, 0), ×2, 22 cm⁻¹, 2.9 km/s, 3.0 ps, 1.0%; branch 2 at q = (1/7, 0, 0), ×2, 19 cm⁻¹, 2.8 km/s, 3.1 ps, 0.9%; branch 1 at q = (0, 1/7, 0), ×2, 17 cm⁻¹, 2.6 km/s, 2.8 ps, 0.7%; branch 3 at q = (−1/7, 1/7, 1/5), ×2, 42 cm⁻¹, 2.9 km/s, 2.3 ps, 0.6%; branch 2 at q = (1/7, 1/7, −1/5), ×2, 31 cm⁻¹, 2.8 km/s, 1.8 ps, 0.6%. The modes nearest Γ also stand for the longer waves that the mesh misses, so their shares, and those of the lowest frequencies, depend on the mesh. The four-phonon rates are sampled at random, so the lifetime and share of a mode that is scattered mostly that way can be far off.", "It would be 21% higher without four-phonon scattering, the same with one isotope of each element, and the same by relaxation times, which treat every collision as resisting the flow. Tunnelling between modes gives 69% of it, or 0.95 W/(m K), which is left out of the shares of the heat above. In grains of 100 nm, whose walls scatter every phonon, it is 1.37 W/(m K), or 100% as much. That includes 0.95 W/(m K) of tunnelling, which was calculated again with the walls' scattering added to the modes' widths. Of the heat in those grains, tunnelling aside, half is carried below 275 cm⁻¹ and nine tenths below 650, and the lowest three branches carry 13%. With tunnelling, the conductivity within such a grain is 1.53 W/(m K) along a, 1.39 along b and 1.33 along c. Tunnelling isn't calculated again for the mean values without four-phonon scattering and with one isotope of each element, but is held at 0.95 W/(m K).", "By the fitted force constants, the lowest optical mode at Γ is 29 cm⁻¹, with 99% of its kinetic energy on Ag; and the lowest mode of the waves that double the cell, at q = (1/2, 1/2, 1/2), is 23 cm⁻¹, with 75% of its kinetic energy on O (23% on O1 and 13% on O8) and 20% on Si (10% on Si2). Under 40 cm⁻¹ the fit can be off by tens of cm⁻¹, and can hide a weak instability. A mode can be low because its atoms are heavy, so these shares needn't show which atom is held most loosely.", "At 600 K its phonons are strongly damped. Heat then also shifts their frequencies, which is left out, and can change the value by a third or more. The widths and the four-phonon share may be too high, and the conductivity too low, since the crystal has stiff bonds, with phonons up to 1212 cm⁻¹, and where such bonds swing, as in a molecular ion, this method can overstate four-phonon scattering.", "A separate calculation of its harmonic spectrum, by frozen waves, found no imaginary mode at its own wavevectors."]}, "run_times": {"this_property": ["Drawing of randomly displaced supercells: 4 s on 4 vCPUs (Intel Xeon).", "r²SCAN single point, 144 runs: from 7 s (78 atoms, 4 k-points) to 38 s (130 atoms, 4 k-points) on 16 vCPUs, summing to 27 min.", "r²SCAN single point, 2 runs (78 atoms, 2 k-points): 14 to 15 s each on 4 vCPUs (Intel Xeon).", "r²SCAN DFPT permittivity and Born charges with their ground state (26 atoms, 36 k-points, further k-points of its own for the field's response): 21 s on 16 vCPUs (AMD EPYC).", "phono3py and FourPhonon, phonon Boltzmann transport with three-phonon scattering and randomly sampled four-phonon processes, after a fit of force constants to given forces (26 atoms, 245 three-phonon q-points): 29 min on 16 vCPUs (AMD EPYC).", "Together these used 15 vCPU-hours."]}}